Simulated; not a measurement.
{"formula": "K2ReH9", "space_group": "P-62m", "property": "an insulator's gap by GW with its levels iterated, and r²SCAN's screening held", "method": {"name": "evGW₀, starting from the crystal as relaxed in r²SCAN", "program": "VASP 6.6.1; our DFT code", "as_run": ["evGW₀, by VASP on top of our DFT code's G₀W₀, on the structure that r²SCAN relaxed in our DFT code, without spin–orbit coupling or phonons. The levels in G are iterated, while the orbitals and the screening stay r²SCAN's."], "by_quantity": ["band gap, least direct gap: evGW₀"], "in_general": "The quasiparticle levels are put back into the Green's function until they reproduce themselves, while the orbitals and the screening stay r²SCAN's. That suits s and p semiconductors, and fails where r²SCAN's bands are poor. Spin–orbit coupling and phonons are left out. On nine simple solids it missed measured gaps, with phonons' effect removed, by 0.1 eV on average and 0.4 at worst. Our DFT code calculates the first step and VASP the further cycles. Our own scripts extrapolate the first step in plane waves and k-points, add the cycles' change, and interpolate onto denser bands."}, "notes": ["evGW₀, by VASP on top of our DFT code's G₀W₀, on the structure that r²SCAN relaxed in our DFT code, without spin–orbit coupling or phonons. The levels in G are iterated, while the orbitals and the screening stay r²SCAN's."], "structure": {"cell": {"a": 9.508, "c": 5.516}, "sites": [["K", "3f", 0.408, 0, 0], ["K", "3g", 0.7372, 0, 0.5], ["Re", "1a", 0, 0, 0], ["Re", "2d", "1/3", "2/3", 0.5], ["H", "3f", 0.8241, 0, 0], ["H", "6i", 0.1271, 0, 0.2155], ["H", "6k", 0.1435, 0.51, 0.5], ["H", "12l", 0.2228, 0.6909, 0.2786]], "relaxed_in": "r²SCAN", "starting_structure": "a measured one from the Crystallography Open Database"}, "values": {"band_gap_by_evGW₀_in_eV": 8.25, "least_direct_gap_by_evGW₀_in_eV": 8.36}, "notes_on_the_results": {"notes": ["Band gap by evGW₀: 8.25 eV, indirect, from A to Γ. The least direct gap is 8.36 eV, at H.", "Between the two edge states r²SCAN gives a gap of 5.74 eV, one step of GW from it gives 7.94 and evGW₀ gives 8.25.", "One step keeps only the share Z of the correction, 0.80 at the top and 0.84 at the bottom, and iterating the levels restores part of the rest.", "Convergence: the first step is our DFT code's, extrapolated in its k-mesh and basis, with a remainder that is fitted to higher cutoffs in small cells. What the cycles add to it is VASP's, on 9 k-points with the screening cut off at 100 eV. The numerical error is about ±0.08 eV, its largest part from the first step's extrapolations.", "Spin–orbit coupling narrows r²SCAN's gap by 0.11 eV, which isn't included."], "on_the_method": {"caveats": ["The numerical error is about ±0.08 eV, its largest part from the first step's extrapolations."], "uncertainty_of_the_calculation": {"band gap": "0.08 eV"}}}, "run_times": {"this_calculation": ["Our DFT code, G₀W₀@r²SCAN quasiparticle energies with their ground state, 3 runs (36 atoms): from 32 s (2 k-points, 1,044 bands, 100 eV screening cutoff) to 2.9 min (9 k-points, 1,044 bands, 100 eV screening cutoff) on 4 vCPUs (AMD EPYC), summing to 4.5 min.", "Our DFT code, G₀W₀@r²SCAN quasiparticle energies with their ground state, 2 runs (36 atoms): 25 s (2 k-points, 2,162 bands, 165 eV screening cutoff) and 46 s (16 k-points, 1,044 bands, 100 eV screening cutoff) on 16 vCPUs (AMD EPYC).", "Our DFT code, G₀W₀@r²SCAN quasiparticle energies with their ground state (36 atoms, 2 k-points, 4,195 bands, 260 eV screening cutoff): 72 s on 60 vCPUs (AMD EPYC).", "Our DFT code, r²SCAN single point with band energies, 2 runs (36 atoms, 36 k-points): 13 s (bands at 4 k-points) and 15 s (bands at 3 k-points) on 4 vCPUs (AMD EPYC).", "Our DFT code, r²SCAN+SOC single point with band energies (36 atoms, 36 k-points, with a search for the band edges over many further k-points): 53 s on 16 vCPUs (Intel Xeon)."]}}